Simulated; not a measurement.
{"formula": "SrLaO2(O2)", "space_group": "Cm", "property": "magnetic ground state among collinear orders", "method": {"name": "r²SCAN", "program": "dft", "known_error": "On insulators without a U in our tests, it told rightly whether a magnet has a net moment or is an antiferromagnet in 124 of 135, missed measured ordered moments by 0.4 μB on average, and gave an order to 9 of 22 that really have none. Its competing phases and elements may have used one too. Put on one zero, their energies agreed within 0.13 meV per atom in nine of ten, but about one magnetic run in fifty ended in another state."}, "notes": ["The moments are spins alone, and a site's is that within a sphere whose radius is about 0.4 of its atom's shortest bond.", "A label such as O3 counts that element's sites, in the structure's order.", "Where the moments lie on non-metals, the gap in r²SCAN can be far narrower than a hybrid functional's."], "caution": "Some of these results are doubtful; see the notes after them.", "structure": {"cell": {"a": 6.924, "b": 4.14, "c": 7.007, "beta": 97.97}, "sites": [["Sr", "2a", 0, 0, 0], ["La", "2a", 0.3975, 0, 0.418], ["O", "2a", 0.0513, 0, 0.3739], ["O", "2a", 0.3538, 0, 0.0932], ["O", "2a", 0.6332, 0, 0.7701], ["O", "2a", 0.7708, 0, 0.654]], "relaxed_in": "r²SCAN", "starting_structure": "a calculated one from the Alexandria database"}, "values": {"magnetic_order": "ferromagnetic", "kind_of_order_is_decided_in_this_method": false, "net_moment_μB_per_formula_unit": 1.0, "magnetisation_T": 0.12, "site_moments_μB": {"O3": 0.31, "O4": 0.3}, "list_of_orders": [{"order": "parallel spins", "energy_meV_per_magnetic_atom": 0}, {"order": "spins opposed in none of the O3–O4 pairs at 3.27 Å, none at 5.91 Å and all at 6.13 Å", "energy_meV_per_magnetic_atom": 0.0}, {"order": "spins opposed in half of the O3–O4 pairs at 3.27 Å, all at 5.91 Å and all at 6.13 Å", "energy_meV_per_magnetic_atom": 0.8}, {"order": "spins opposed in half of the O3–O4 pairs at 3.27 Å, all at 5.91 Å and none at 6.13 Å", "energy_meV_per_magnetic_atom": 0.9}]}, "ground_state": {"method": "r²SCAN", "program": "dft", "energy_above_hull_meV_per_atom": 90}, "notes_on_the_results": {"notes": ["By their coarse meshes of k-points, the list's energies can be several meV off.", "The lowest orders that were compared lie within 1 meV per magnetic atom of each other, so in this method the crystal would order only below about 10 K, if at all, unless other pairs of spins couple more strongly.", "The magnetic order is undecided, since the lowest states are too close to rank with confidence. One of them has opposed spins and no net moment, and the values are for another.", "This is the lowest state found from nine collinear starts. The list's distances and energies, per magnetic atom, are from rougher runs with fewer k-points, on the structure relaxed from parallel spins. With the full k-points, and relaxed only where that promised a gain, the best other state lies 0.1 meV per magnetic atom higher. The gap depends on the order: in r²SCAN and on the same k-points, another state, with opposed spins and no net moment, has a gap that is 0.13 eV wider. In the rougher runs, an opposed order at +1.6 meV per magnetic atom has a gap in r²SCAN that is 0.33 eV wider than parallel spins'. The list leaves out further states, from +0.9 up. The atoms that count as magnetic here are half of the O."]}}